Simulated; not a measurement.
{"formula": "Cs2RhCl6", "space_group": "Fm-3m", "property": "magnetic ordering temperature, exchange couplings and magnons", "method": {"name": "r²SCAN+rVV10 fit to collinear orders' energies, with a classical Monte Carlo", "program": "The DFT code and UppASD 6.0.2", "known_error": "On insulators in our tests, it came within a quarter of the measured ordering temperature for 8 of 17, and was mostly too high."}, "notes": ["The couplings are from the energies of collinear orders, with the relaxed crystal held. 8 runs were made, in cells of up to 36 atoms. The k-meshes have 16 to 36 points. The order's distortion, which is averaged out of the structure, is left out of these runs too. It lowers the calculated order, so the model can understate that order's stability and its ordering temperature.", "The Curie–Weiss temperature is much rougher than an ordering temperature, and can have the wrong sign where couplings compete.", "With the same couplings, quantum spins S would have mean-field and Curie–Weiss temperatures (S + 1)/S times as large as these classical ones.", "The remaining notes are on the crystal's structure and ground state.", "Without a U, the gap in r²SCAN+rVV10 of a compound with moments on an open d shell can be several times too narrow.", "r²SCAN+rVV10 can choose the wrong magnetic order, or give one to a crystal that really has none."], "caution": "Some of these results are doubtful; see the notes after them.", "values": {"curie_temperature_K": null}, "structure": {"cell": {"a": 10.092}, "sites": [["Cs", "8c", 0.25, 0.25, 0.25], ["Rh", "4a", 0, 0, 0], ["Cl", "24e", 0.231, 0, 0]], "relaxed_in": "r²SCAN+rVV10", "starting_structure": "a calculated one, made by putting other elements into a structure from the Materials Project or the Crystallography Open Database and relaxing it with the learned potential PET-OMat"}, "ground_state": {"method": "r²SCAN+rVV10", "program": "dft", "energy_above_hull_meV_per_atom": 0, "magnetic_order": "ferromagnetic"}, "notes_on_the_results": {"notes": ["The fit is too poor for any of the figures below to be given as a value. Such a misfit comes from couplings of more than two spins, from orbitals that are filled differently in different orders, or from longer couplings than could be fitted.", "They are fitted to E = −Σ J e·e over pairs of unit vectors, so a positive J favours parallel spins. There is 1 coupling, out to 7.1 Å, which takes in those of longer bonds. The fit misses the energies by 4.0 meV per spin, where those energies span 14 meV per spin. The spins are Rh 1.0 μB, by the orders' net moments.", "The chief couplings in meV, each with the first atom's number of such neighbours: Rh–Rh +0.88 (12 at 7.14 Å).", "All of one atom's couplings add up to: Rh +10.6 meV.", "In the model this order is stable against every small turn, so no spiral, canting or other order lies lower.", "In a classical Monte Carlo (UppASD) it orders at 33 K, against 41 K in mean field. The Curie–Weiss temperature is +41 K for these classical spins.", "Magnons, by UppASD's linear spin-wave theory without anisotropy: their band is 28 meV wide, and the stiffness D of ħω = Dq² is 179 meV Å². That is an exchange stiffness A of 0.28 pJ/m.", "The remaining notes are on the crystal's structure and ground state.", "A distortion to a lower symmetry strains the crystal by up to 0.5%, which is averaged out in the structure that is given.", "The ground state leaves out spin–orbit coupling, which is strong on Rh, and can change or remove the moments, and with them the order and any gap."]}, "run_times": {"this_property": ["r²SCAN+rVV10 single point, 4 runs (18 atoms, spin-polarised): from 27 s (32 k-points) to 47 s (36 k-points) on 4 vCPUs (Intel Xeon), summing to 2.5 min.", "r²SCAN+rVV10 single point, 4 runs (36 atoms, 16 k-points, spin-polarised): 25 to 41 s each on 16 vCPUs (Intel Xeon), summing to 2.3 min.", "UppASD, classical Heisenberg Monte Carlo temperature scan with the model's ground state and spin waves (1 spin and 6 couplings per cell, supercells of some thousands of spins): 21 s on 16 vCPUs (AMD EPYC).", "Together these used 53 vCPU-minutes."]}}